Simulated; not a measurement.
{"formula": "La2Ir", "space_group": "Cmc2_1", "property": "relaxed structure and formation energy", "method": {"name": "r²SCAN", "program": "our DFT code", "known_error": "On alloys and other crystals with few anions or none in our tests, it missed measured formation enthalpies by 0.05 eV per atom and volumes by 1.5% on average. Its competing phases and elements may have used any of our builds. Put on one zero, their energies agreed within 0.13 meV per atom in nine of ten, but about one magnetic run in fifty ended in another state."}, "notes": ["In our tests the cohesive energies of 22 transition metals missed by 0.4 eV per atom on average, and a compound carries its elements' errors in proportion.", "The states at the Fermi level are averaged over about 0.1 eV.", "A label such as La1 counts that element's sites, in the structure's order.", "The formation energy is relative to double hcp La and fcc Ir."], "structure": {"cell": {"a": 3.991, "b": 12.606, "c": 7.069}, "sites": [["La", "4a", 0, 0.0012, 0], ["La", "4a", 0, 0.274, 0.2682], ["Ir", "4a", 0, 0.3801, 0.711]], "relaxed_in": "r²SCAN", "before_relaxation": {"source": "a calculated one from the Alexandria database", "space_group": "Cm", "cell": {"a": 12.612, "b": 4.003, "c": 6.946, "beta": 90.47}, "sites": [["La", "2a", 0, 0, 0], ["La", "2a", 0.0003, 0, 0.5001], ["La", "2a", 0.2775, 0, 0.2626], ["La", "2a", 0.7227, 0, 0.7602], ["Ir", "2a", 0.3794, 0, 0.7306], ["Ir", "2a", 0.6203, 0, 0.237]]}}, "values": {"formation_energy_eV_per_atom": -0.644, "cohesive_energy_eV_per_atom": 5.64, "band_gap_eV": 0.0, "states_at_fermi_level_per_eV_per_atom": 0.63, "unenhanced_sommerfeld_coefficient_mJ_per_K2_per_mol_of_atoms": 1.47, "density_g_per_cm3": 8.78, "volume_Å3_per_atom": 29.64, "magnetic_order": "antiferromagnetic", "kind_of_order_is_decided_in_this_method": true, "net_moment_μB_per_formula_unit": 0.0, "formation_energy_with_spin_orbit_eV_per_atom": -0.622, "band_gap_with_spin_orbit_eV": 0.0, "states_at_fermi_level_with_spin_orbit_per_eV_per_atom": 0.63, "dimensions_of_bonding": 3, "is_polar": true, "nearest_neighbours_Å": {"La–Ir": 2.81}, "neighbours": {"La1": "4 Ir (2 at 2.91 and 2 at 3.24 Å) and 10 La at 3.53 to 3.99 Å", "La2": "3 Ir (2 at 2.81 and 1 at 3.40 Å, the nearest two 90° apart) and 12 La at 3.83 to 4.10 Å", "Ir": "7 La at 2.81 to 3.40 Å"}, "shortest_distances_of_other_pairs_Å": {"Ir–Ir": 3.99}, "energy_above_hull_meV_per_atom": null}, "notes_on_the_results": {"notes": ["A learned potential took the first steps in at least one of the crystal's relaxations, and DFT finished the one that gave this structure. No distortion of lower symmetry was looked for, except any that an order of spins or orbitals brings, so the crystal may be unstable against one.", "The energy above the hull has no value, since the competing phases weren't searched for spins that no one atom holds, which could lower them too. Nor were the elements, so the formation energy may be too low. The crystal's state without spin lies at least 45 meV per atom above the hull, by our list of measured and predicted phases in the same method, and perhaps much more. Another structure of this formula, one from Alexandria in space group Pnma, lies 45 meV per atom below the crystal's state without spin.", "The values with spin–orbit coupling rest on a further run, with no atom moved and the spins started along c. All the others leave it out. In our tests on six compounds, our DFT code and VASP differed by 0.01 eV per atom on average in the coupling's effect on the formation energy. The coupling's change in the states at the Fermi level is only rough, above all near a band's edge, since its tetrahedra aren't corrected for the bands' curvature.", "The crystal's relaxation began in space group Cm with 6 atoms in the primitive cell, and ended within 0.03 Å of the higher symmetry of space group Cmc2_1.", "The spin density's absolute value adds up to 0.45 μB per formula unit, and the moments within atomic spheres, without their signs, to 0.06. Before it's relaxed, this state lies 3.7 meV per atom below the one without spin, and 3.6 on a finer k-mesh. Another pattern of the spins is too close in energy to rank, so the pattern is in doubt, and with it the bands near the Fermi level. DFT often gives a metal weak moments that the real one lacks, so this one's may not be real."]}, "run_times": {"relaxation_and_ground_state": ["The learned potential PET-MAD, first guess at the structure, which DFT may not use (6 atoms): 12 s on 4 vCPUs (AMD EPYC).", "Our DFT code, r²SCAN single point, 17 runs (6 atoms): from 19 s (200 k-points, light settings) to 2.7 min (200 k-points, spin-polarised, light settings) on 4 vCPUs (Intel Xeon), summing to 23 min.", "Our DFT code, r²SCAN single point, 2 runs (12 atoms, spin-polarised, light settings): 56 s (100 k-points) and 63 s (96 k-points) on 16 vCPUs.", "Our DFT code, r²SCAN relaxation, 2 runs (6 atoms): 18 s (240 k-points, 9 steps) and 59 s (540 k-points, 7 steps) on 16 vCPUs.", "Our DFT code, r²SCAN relaxation (6 atoms, 96 k-points, 5 steps): 31 s on 4 vCPUs (Intel Xeon).", "Our DFT code, r²SCAN single point, 2 runs (12 atoms, spin-polarised): 8.8 min (270 k-points) and 18 min (294 k-points) on 4 vCPUs (Intel Xeon).", "Our DFT code, r²SCAN single point, 2 runs (12 atoms, spin-polarised): 6.6 min (294 k-points) and 17 min (270 k-points) on 16 vCPUs (Intel Xeon).", "Our DFT code, r²SCAN single point, 19 runs: from 34 s (6 atoms, 96 k-points, light settings) to 5.7 min (12 atoms, 48 k-points, spin-polarised, light settings) on 4 vCPUs (Intel Xeon), summing to 34 min.", "Our DFT code, r²SCAN single point, 3 runs (12 atoms, spin-polarised): from 55 s (48 k-points, light settings) to 16 min (648 k-points) on 16 vCPUs (Intel Xeon), summing to 23 min.", "Our DFT code, r²SCAN relaxation (12 atoms, 294 k-points, spin-polarised, 6 steps): 4.0 min on 16 vCPUs (Intel Xeon).", "Our DFT code, r²SCAN single point with band energies (12 atoms, 294 k-points, bands at 207 k-points, spin-polarised): 2.0 min on 16 vCPUs (Intel Xeon).", "Our DFT code, r²SCAN single point with density of states (12 atoms, 56 k-points, 448-point k-mesh for the density of states, spin-polarised): 88 s on 16 vCPUs (Intel Xeon).", "Our DFT code, r²SCAN+SOC single point with density of states (12 atoms, 56 k-points, 448-point k-mesh for the density of states): 8.8 min on 16 vCPUs (Intel Xeon).", "Together these used 23 vCPU-hours."]}}